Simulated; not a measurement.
{"formula": "MgZnTe2", "space_group": "I-42d", "property": "lattice thermal conductivity", "of": {"temperature_K": 300}, "method": {"name": "the phonons' Boltzmann equation with three-phonon, four-phonon and isotope scattering, and wave-like tunnelling between branches, on forces from r²SCAN+rVV10", "program": "The DFT code, phono3py 4.13 and FourPhonon 1.3, with our own scripts for the force constants", "known_error": "In our test of r²SCAN near 300 K on 44 crystals that are bonded in three dimensions, it lay typically 13% above single crystals' measured values and 50% above polycrystals', and one in ten was off by a factor of 2."}, "notes": ["Mg and Zn are ordered here on sites with like surroundings, over which a real sample may mix them at random. The conductivity is the ordered model's. Scattering by disorder is left out, so the disordered alloy's may be several times lower, above all where it mixes unlike masses.", "The conductivity is a mean over directions, for the perfect lattice as it is at 0 K, whether or not that survives to this temperature.", "The force constants were fitted to the forces in 140 randomly displaced supercells, with Born charges found by perturbation theory with r²SCAN.", "The strongest bonds set the cubic forces' share, which says little of a loosely held atom.", "The carriers' medians are weighted by the heat that each mode carries, and that of the free path needn't be the product of the other two. These medians follow whichever modes still carry the heat, so more scattering can raise them.", "Branches are counted from the lowest at each wavevector.", "The phonons' mesh has 1,210 wavevectors, and a listed mode's share of the heat is that of all its equivalent wavevectors together. The modes nearest Γ also stand for the longer waves that the mesh misses, so their shares, and those of the lowest frequencies, depend on the mesh. The four-phonon rates are sampled at random, so the lifetime and share of a mode that is scattered mostly that way can be far off.", "Tunnelling between branches is in the conductivity, and is left out of the shares of the heat and of the medians.", "The grains' walls are taken to scatter every phonon. The values by axis within one grain have the bulk crystal's tunnelling.", "Wavevectors q are in the reciprocal axes of the conventional cell.", "The values leave out spin–orbit coupling.", "The remaining notes are on the crystal's structure and ground state.", "The gap in r²SCAN+rVV10 is typically 20 to 30% too narrow, by our tests.", "With spin–orbit coupling a gap in r²SCAN+rVV10 is usually too narrow, so it needn't be nearer the real one than the gap without."], "structure": {"cell": {"a": 6.289, "c": 12.42}, "sites": [["Mg", "4a", 0, 0, 0], ["Zn", "4b", 0, 0, 0.5], ["Te", "8d", 0.2686, 0.25, 0.125]], "relaxed_in": "r²SCAN+rVV10", "starting_structure": "a calculated one from the Alexandria database"}, "values": {"conductivity_W_per_m_K": 12, "conductivity_by_axis_W_per_m_K": {"a": 12, "b": 12, "c": 12}, "isotopically_pure_conductivity_W_per_m_K": 12, "conductivity_in_100_nm_grains_W_per_m_K": 4.0, "conductivity_by_axis_within_one_100_nm_grain_W_per_m_K": {"a": 4.1, "b": 4.1, "c": 3.9}, "frequency_below_which_heat_is_carried_in_100_nm_grains_cm-1": {"50%": 42, "90%": 88}, "percent_of_heat_by_the_lowest_three_branches_in_100_nm_grains": 59, "lattice_thermal_diffusivity_mm2_per_s": 9.3, "isochoric_heat_capacity_MJ_per_m3_K": 1.28, "heat_carriers": {"median_free_path_nm": 370, "median_speed_km_per_s": 2.0, "median_lifetime_ps": 170, "percent_of_heat_capacity_that_carries_half_the_heat": 0.71}, "frequency_below_which_heat_is_carried_cm-1": {"50%": 28, "90%": 65}, "percent_of_heat_by_frequency_cm-1": {"0 to 10": 3, "10 to 20": 23, "20 to 30": 30, "30 to 40": 21, "40 to 50": 7, "50 to 60": 3, "60 to 70": 5, "70 to 80": 2, "80 to 90": 3, "over 90": 3}, "percent_of_heat_by_branch": {"1": 28, "2": 33, "3": 23, "4": 1, "5": 2, "6": 2, "7 to 24": 11}, "modes_that_carry_the_most_heat": [{"branch": 3, "at": "q = (1/11, 0, 1/5)", "equivalent_wavevectors": 8, "frequency_cm-1": 28, "speed_km_per_s": 3.7, "lifetime_ps": 240, "percent_of_heat": 5.2}, {"branch": 3, "at": "q = (1/11, 0, 0)", "equivalent_wavevectors": 4, "frequency_cm-1": 17, "speed_km_per_s": 3.6, "lifetime_ps": 330, "percent_of_heat": 3.5}, {"branch": 3, "at": "q = (1/11, 1/11, 0)", "equivalent_wavevectors": 4, "frequency_cm-1": 26, "speed_km_per_s": 3.7, "lifetime_ps": 330, "percent_of_heat": 3.3}, {"branch": 2, "at": "q = (1/11, 0, 0)", "equivalent_wavevectors": 4, "frequency_cm-1": 11, "speed_km_per_s": 2.2, "lifetime_ps": 780, "percent_of_heat": 3.1}, {"branch": 1, "at": "q = (1/11, 0, 0)", "equivalent_wavevectors": 4, "frequency_cm-1": 10, "speed_km_per_s": 2.0, "lifetime_ps": 870, "percent_of_heat": 2.9}, {"branch": 2, "at": "q = (1/11, 0, 1/5)", "equivalent_wavevectors": 8, "frequency_cm-1": 17, "speed_km_per_s": 2.2, "lifetime_ps": 360, "percent_of_heat": 2.8}, {"branch": 3, "at": "q = (1/11, 1/11, 1/5)", "equivalent_wavevectors": 8, "frequency_cm-1": 35, "speed_km_per_s": 3.8, "lifetime_ps": 140, "percent_of_heat": 2.7}, {"branch": 2, "at": "q = (2/11, 1/11, 1/5)", "equivalent_wavevectors": 16, "frequency_cm-1": 22, "speed_km_per_s": 1.8, "lifetime_ps": 250, "percent_of_heat": 1.9}], "heat_capacity_weighted_anharmonic_linewidth_percent_of_frequency": 0.99, "cubic_forces_at_classical_thermal_displacements_percent_of_harmonic": 22, "four_phonon_percent_of_heat_carrying_phonons_scattering": 20, "tunnelling_percent_of_conductivity": 1}, "ground_state": {"method": "r²SCAN+rVV10", "program": "dft", "energy_above_hull_meV_per_atom": 16, "magnetic_order": "none"}, "notes_on_the_results": {"notes": ["The conductivity would be 26% higher without four-phonon scattering, and 1% higher in the relaxation-time approximation.", "Our own correction for the longest sound waves, which phono3py's mesh samples poorly, gives 13% of the conductivity.", "Tunnelling isn't calculated again for the mean values without four-phonon scattering, with one isotope of each element and in grains, but is held at 0.13 W/(m K).", "By the fitted force constants, the lowest optical mode at Γ is 55 cm⁻¹, moving the atoms mostly perpendicular to c, with 68% of its kinetic energy on Te and 23% on Zn; and the lowest mode of the waves that double the cell, at q = (1/2, 1/2, 0), is 39 cm⁻¹, with 70% of its kinetic energy on Te and 23% on Zn. Under 40 cm⁻¹ the fit can be off by tens of cm⁻¹, and can hide a weak instability.", "A separate calculation of its harmonic spectrum, by frozen waves, found no imaginary mode at its own wavevectors."]}, "run_times": {"this_property": ["Drawing of randomly displaced supercells: 2 s on 4 vCPUs (AMD EPYC).", "r²SCAN+rVV10 single point, 128 runs: from 7 s (32 atoms, 2×2×2 k-mesh) to 30 s (40 atoms, 16 k-points) on 16 vCPUs (AMD EPYC), summing to 28 min.", "r²SCAN+rVV10 single point, 16 runs (24 atoms, 9 k-points): 18 to 24 s each on 4 vCPUs (AMD EPYC), summing to 5.7 min.", "r²SCAN DFPT permittivity and Born charges with their ground state (8 atoms, 75 k-points, further k-points of its own for the field's response): 21 s on 16 vCPUs (AMD EPYC).", "phono3py and FourPhonon, phonon Boltzmann transport with three-phonon scattering and randomly sampled four-phonon processes, after a fit of force constants to given forces (8 atoms, 1,210 three-phonon q-points): 4.5 min on 16 vCPUs (AMD EPYC).", "Together these used 9.1 vCPU-hours."]}}